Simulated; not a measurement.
{"reaction": "Hf(OMe)4(NCMe) → Hf(OMe)4 + MeCN", "what": "Loss of NCMe from (acetonitrile)tetramethoxohafnium as a neutral molecule, in the gas", "ligands": {"OMe": "methoxo", "NCMe": "acetonitrile"}, "about": "Each species is calculated as one uncharged molecule in vacuum, in its lowest form found, whatever its form in a real solid, liquid or vapour. Molecules are chosen to fill series, and some have never been made.", "series": ["Loss of NCMe from M(OMe)4(NCMe) as a neutral molecule, in the gas", "Loss of L from Hf(OMe)4L as a neutral molecule, in the gas", "Loss of NCMe from Hf(NCMe)Z4 as a neutral molecule, in the gas"], "method": {"program": "The DFT code, in Gaussian basis sets, with all electrons and scalar relativity (X2C).", "structures": "Shapes, conformers and spins were searched with the learned potential OrbMol-v2. The lowest few of each spin were then relaxed in PBE0-D3(BJ), which also gave the harmonic vibrations. That used x2c-TZVPPall on C and H, and the energies' basis on other atoms.", "energies": "Single points on those structures, each with a search for lower electronic states, in x2c-TZVPPall (quadruple zeta from K on) with added diffuse functions, and with no counterpoise correction. Open shells are unrestricted, and so is a singlet where that lowers it. Each species has the spin that is lowest in ωB97M-V, which is the main method. ωB97M(2) is a double hybrid.", "CCSD(T)": "On restricted Hartree–Fock orbitals, in x2c-TZVPPall, plus MP2's change on going to x2c-QZVPPall with added diffuse functions. Hf to Hg instead have cc-pwCVTZ-PP and cc-pwCVQZ-PP, with core potentials. The valence is correlated, with any shells just under it, and the rest is frozen. It isn't extrapolated to a complete basis.", "thermal_terms": "An ideal gas at 1 bar, of rigid rotors with PBE0-D3(BJ)'s unscaled harmonic vibrations. The entropy of modes under about 100 cm⁻¹ is damped by Grimme's formula. Only one conformer counts, so entropies and free energies of floppy molecules are rough. All the methods share these terms, and the spin–orbit shift.", "charges_and_bond_orders": "Intrinsic charges and spin populations come from the DFT code's own form of intrinsic atomic orbitals, and bond orders are Wiberg–Mayer indices in similar orbitals.", "spin_orbit_coupling": "Its shift is that of self-consistent two-component PBE0, in a triple-zeta basis with spin–orbit core potentials on heavy atoms. A light degenerate radical has its first-order lowering instead, and a free F, Cl or Br atom has its hydride's shift plus that lowering (an atom's from the DFT code's built-in PBE atom)."}, "check_against_measurements": "This reaction counts as unchecked, as the check had too few cases like it. On 25 measured binding enthalpies of neutral ligands (mostly CO on transition metals, and amines and ethers on group 13), ωB97M-V is off by a mean of 13 kJ/mol (12%), and misses the marks that were set beforehand.", "check_of_the_search": "Of 139 random reactions that were searched again, with 2.5 times the effort and other random starts, 0 of 263 species and 2 of 32 saddles came out over 4 kJ/mol lower. The largest fall in a barrier was 41 kJ/mol (13%). The reaction enthalpies moved by a mean of 0.1 kJ/mol (0.04%). That leaves out 1 whose repeat hadn't ended.", "products_less_reactants": {"enthalpy_at_298_K_kJ_per_mol": {"ωB97M-V": 27.6, "PBE0-D3(BJ)": 25.2, "r²SCAN-D4": 29.8, "ωB97M(2)": 27.8, "CCSD(T)": 26.3}, "agreement": "The 5 values agree on its sign. They span 5 kJ/mol, or 17% of ωB97M-V's.", "its_parts_kJ_per_mol": {"ωB97M-V electronic energy": 31.4, "spin–orbit shift": -0.1, "PBE0-D3(BJ) zero-point energy": -2.4, "heating to 298 K": -1.2}, "PBE0-D3(BJ)_entropy_at_298_K_J_per_mol_K": 123, "ωB97M-V_Gibbs_energy_at_1_bar_kJ_per_mol": {"298 K": -9, "500 K": -36, "700 K": -62}, "D3(BJ)_dispersion's_part_of_PBE0's_value_kJ_per_mol": 12.3}, "the_broken_bond_in_PBE0-D3(BJ)": {"ligand": "NCMe", "distances_Å": {"Hf–N": 2.47}, "bond_order": 0.25, "relaxed_force_constant_N_per_m": 43, "ligand's_intrinsic_charge_e": 0.14, "ligand's_Bader_charge_e": 0.04, "electronic_energy_to_part_the_unrelaxed_fragments_kJ_per_mol": 61, "their_relaxation_afterwards_kJ_per_mol": {"the rest": -32, "the ligand": 0}}, "ceilings_on_the_rate": {"method": "A rough ceiling, as no path was searched: the equilibrium constant, times the rate at which the two products would rejoin if every collision of hard spheres 5 Å across did so, and at most kT/h. A barrier to rejoining, a change of spin or the need to line up makes the real rate lower, perhaps by powers of ten. It's the forward rate alone, in the high-pressure limit, so a small molecule at a reactor's pressure can be far slower, and a surface far faster. The rates aren't checked against measurements, and an error of 10 kJ/mol changes one 8-fold at 300 °C. The methods share their entropies, whose error can be tenfold too, and isn't in the spread.", "200 °C": "In every method it's at the cap that kT/h sets, 10^13.0 per s, so the energies don't limit it.", "300 °C": "In every method it's at the cap that kT/h sets, 10^13.1 per s, so the energies don't limit it.", "400 °C": "In every method it's at the cap that kT/h sets, 10^13.1 per s, so the energies don't limit it."}, "species": [{"species": "Hf(OMe)4(NCMe)", "name": "(acetonitrile)tetramethoxohafnium", "formula": "C6H15HfNO4", "spin": "singlet", "starts_relaxed": {"by the learned potential": 64, "by DFT, until clearly higher": 6}, "in_PBE0-D3(BJ)": {"bonds_to_the_centre": [{"ligand": "OMe", "count": 2, "distances_Å": {"Hf–O": 1.942}, "bond_order": 0.9, "relaxed_force_constant_N_per_m": 316, "ligand's_intrinsic_charge_e": -0.43}, {"ligand": "OMe", "count": 1, "distances_Å": {"Hf–O": 1.92}, "bond_order": 0.97, "relaxed_force_constant_N_per_m": 379, "ligand's_intrinsic_charge_e": -0.38}, {"ligand": "OMe", "count": 1, "distances_Å": {"Hf–O": 1.954}, "bond_order": 0.88, "relaxed_force_constant_N_per_m": 283, "ligand's_intrinsic_charge_e": -0.45}, {"ligand": "NCMe", "count": 1, "distances_Å": {"Hf–N": 2.47}, "bond_order": 0.25, "relaxed_force_constant_N_per_m": 43, "ligand's_intrinsic_charge_e": 0.14}], "angles_degrees": {"N–Hf–O": [79, 80, 178], "O–Hf–O": [99, 101, 102, 116, 117]}, "centre's_charge_e": {"intrinsic": 1.55, "Bader": 2.71}, "dipole_moment_D": 6.61, "highest_filled_level_eV": -6.9, "orbital_gap_eV": 6.22, "zero_point_energy_kJ_per_mol": 554.8, "entropy_at_298_K_J_per_mol_K": 650, "strongest_harmonic_infrared_bands_[cm⁻¹,km/mol]": [[1196, 289], [1226, 1283], [2974, 344], [2988, 243], [3046, 304]], "atoms_Å": "Hf 0.000 0.000 0.000; C -1.995 -0.952 2.404; O -0.939 -0.641 1.575; H -1.907 -0.432 3.366; H -2.959 -0.667 1.959; H -2.031 -2.029 2.611; C 3.106 -0.667 0.853; O 1.814 -0.476 0.410; H 3.649 0.284 0.908; H 3.118 -1.121 1.851; H 3.658 -1.330 0.176; C -0.224 3.212 -0.543; O 0.151 1.923 -0.234; H -1.291 3.274 -0.802; H 0.346 3.595 -1.398; H -0.049 3.887 0.303; C 0.439 -1.923 -2.470; O -0.236 -1.049 -1.631; H 1.462 -2.117 -2.123; H 0.502 -1.517 -3.487; H -0.083 -2.886 -2.530; C -4.742 1.140 -1.341; C -3.394 0.824 -0.928; N -2.326 0.567 -0.610; H -4.987 0.589 -2.249; H -5.445 0.865 -0.555; H -4.827 2.209 -1.538"}}, {"species": "Hf(OMe)4", "name": "tetramethoxohafnium", "formula": "C4H12HfO4", "spin": "singlet", "starts_relaxed": {"by the learned potential": 32, "by DFT, until clearly higher": 1}, "in_PBE0-D3(BJ)": {"bonds_to_the_centre": [{"ligand": "OMe", "count": 4, "distances_Å": {"Hf–O": 1.915}, "bond_order": 0.96, "relaxed_force_constant_N_per_m": 408, "ligand's_intrinsic_charge_e": -0.39}], "angles_degrees": {"O–Hf–O": [109, 110]}, "centre's_charge_e": {"intrinsic": 1.58, "Bader": 2.69}, "dipole_moment_D": 0.06, "highest_filled_level_eV": -7.51, "orbital_gap_eV": 7.24, "zero_point_energy_kJ_per_mol": 433.2, "entropy_at_298_K_J_per_mol_K": 530, "strongest_harmonic_infrared_bands_[cm⁻¹,km/mol]": [[210, 117], [489, 280], [1229, 2054], [3002, 508], [3067, 325]], "atoms_Å": "Hf 0.000 0.000 0.000; C -1.729 -0.359 2.786; O -1.004 -0.218 1.616; H -2.666 -0.895 2.602; H -1.158 -0.920 3.533; H -1.976 0.620 3.212; C -1.537 -1.519 -2.493; O -0.899 -0.893 -1.437; H -1.780 -0.801 -3.283; H -0.901 -2.298 -2.926; H -2.470 -1.989 -2.163; C 3.018 -1.276 0.395; O 1.749 -0.748 0.228; H 3.200 -2.086 -0.318; H 3.142 -1.680 1.406; H 3.783 -0.508 0.240; C 0.259 3.214 -0.699; O 0.148 1.866 -0.403; H 1.310 3.503 -0.807; H -0.257 3.451 -1.635; H -0.182 3.825 0.096"}}, {"species": "MeCN", "name": "acetonitrile", "formula": "C2H3N", "smiles": "CC#N", "spin": "singlet"}], "run_times": ["search over shapes, conformers and spins, with the learned potential OrbMol-v2, 3 runs (6 to 27 atoms): 12 to 514 s each on 4 vCPUs (AMD EPYC).", "PBE0-D3(BJ) relaxations and vibrations, in the DFT code (27 atoms): 1,085 s on 16 vCPUs (AMD EPYC).", "single points in four functionals, with PBE0's charges and bond orders, in the DFT code (27 atoms): 181 s on 16 vCPUs (AMD EPYC).", "PBE0-D3(BJ) relaxations and vibrations, in the DFT code (21 atoms): 184 s on 8 vCPUs (AMD EPYC).", "single points in four functionals, with PBE0's charges and bond orders, in the DFT code (21 atoms): 114 s on 8 vCPUs (AMD EPYC).", "PBE0-D3(BJ) relaxations and vibrations, in the DFT code (6 atoms): 22 s on 4 vCPUs (AMD EPYC).", "single points in four functionals, with PBE0's charges and bond orders, in the DFT code (6 atoms): 14 s on 4 vCPUs (AMD EPYC).", "PBE0 single points without and with spin–orbit coupling, in the DFT code, 2 runs (21 to 27 atoms): 9 to 28 s each on 8 vCPUs (AMD EPYC).", "CCSD(T) in a triple-zeta basis, and MP2 in a quadruple-zeta one, in the DFT code (27 atoms): 39 s on one H200.", "CCSD(T) in a triple-zeta basis, and MP2 in a quadruple-zeta one, in the DFT code (21 atoms): 528 s on 32 vCPUs (AMD EPYC).", "PBE0 single points without and with spin–orbit coupling, in the DFT code (6 atoms): 4 s on 4 vCPUs (AMD EPYC).", "CCSD(T) in a triple-zeta basis, and MP2 in a quadruple-zeta one, in the DFT code (6 atoms): 6 s on 4 vCPUs (AMD EPYC).", "PBE0-D3(BJ) single points of the two unrelaxed fragments, in the DFT code (21 atoms): 35 s on 8 vCPUs (AMD EPYC)."]}